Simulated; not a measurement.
{"formula": "RbCu3Se2", "space_group": "P-3m1", "property": "lattice thermal conductivity", "of": {"temperature_K": 600}, "method": {"name": "the phonons' Boltzmann equation with three-phonon, four-phonon and isotope scattering, and wave-like tunnelling between branches, on forces from r²SCAN+rVV10", "program": "The DFT code, phono3py 4.13 and FourPhonon 1.3, with our own scripts for the force constants", "known_error": "In our tests near 300 K, some in PBEsol, crystals that were too anharmonic for this method or had imaginary modes came out at 0.3 to 4 times the measured value."}, "notes": ["The crystal is taken as perfectly ordered, and any mixing of its elements on one kind of site, as in a solid solution, would usually lower the conductivity, and greatly if their masses differ widely.", "Wavevectors q are in the reciprocal axes of the conventional cell.", "The remaining notes are on the crystal's structure and ground state.", "r²SCAN+rVV10 puts Cu's and Ag's filled d levels too high, so such a compound's gap is typically 0.6 to 1.1 eV too narrow, and can close."], "caution": "Some of these results are doubtful; see the notes after them.", "values": {"conductivity_W_per_m_K": null}, "structure": {"cell": {"a": 5.224, "c": 6.627}, "sites": [["Rb", "1a", 0, 0, 0], ["Cu", "3f", 0.5, 0, 0.5], ["Se", "2d", "1/3", "2/3", 0.2403]], "relaxed_in": "r²SCAN+rVV10", "starting_structure": "a calculated one, made by putting other elements into a structure from the Materials Project or the Crystallography Open Database and relaxing it with the learned potential PET-OMat"}, "ground_state": {"method": "r²SCAN+rVV10", "program": "dft", "energy_above_hull_meV_per_atom": 76, "magnetic_order": "none"}, "notes_on_the_results": {"notes": ["The conductivity isn't settled, since in displacements as large as thermal motion's at 600 K the cubic forces are 36.2% of the harmonic ones, and we trust force constants of the lattice at rest only up to 30%. The fitted force constants give no imaginary phonon.", "Its phonons' widths are on average 13.6% of their frequencies, where we trust this perturbation theory only up to 8%. Without four-phonon scattering, whose calculated rates are unsure once they are so high, the mean width would be 8.4%. The solution itself came to 0.74 W/(m K), as a mean over directions. That and the figures below may be far off, and count as no values. In our tests, crystals that were too anharmonic mostly came out at 0.4 to 0.9 times their measured conductivities, but CuI at 4 times. The force constants were fitted to the forces in 124 randomly displaced supercells, with Born charges found by perturbation theory with r²SCAN.", "By direction, the solution came to 0.80 W/(m K) in the plane of a and b, and 0.61 along c.", "The heat capacity is 1.57 MJ/(m³ K). In displacements as large as classical thermal motion's, the cubic forces are 36% of the harmonic ones. The strongest bonds set that figure, which says little of a loosely held atom. Over all the modes, most of which carry little heat, the phonons' widths are on average 13.6% of their frequencies, and would be 8.4% without four-phonon scattering. Four-phonon collisions make 27% of the scattering of those that carry the heat.", "Half of the heat is carried by phonons below 33 cm⁻¹, and nine tenths below 83, in a spectrum that reaches 346 and whose widest gap runs from 228 to 271. Half is carried by free paths of over 3.3 nm, in modes that hold 3.4% of the heat capacity. Half is carried by phonons that are faster than 1.8 km/s, and half by those that live longer than 1.9 ps. These medians follow whichever modes still carry the heat, so more scattering can raise them.", "By frequency, in steps of 20 cm⁻¹ from zero, the shares of the heat are 20, 44, 16, 8, 5, 1, 0 and 0%, with 5% above 160. By branch, counted from the lowest at each wavevector, the first 6 carry 33, 26, 21, 2, 3 and 2%, and the other 12 together 12%.", "These are the 8 modes with the largest shares of the heat on this mesh of 1,859 wavevectors, each with its number of equivalent wavevectors, its frequency, speed and lifetime, and their joint share: branch 1 at q = (1/13, 0, 0), ×6, 10 cm⁻¹, 2.3 km/s, 13 ps, 2.2%; branch 1 at q = (1/13, 0, 1/11), ×6, 11 cm⁻¹, 2.8 km/s, 8.9 ps, 1.9%; branch 2 at q = (1/13, 0, 0), ×6, 11 cm⁻¹, 2.4 km/s, 9.2 ps, 1.7%; branch 3 at q = (1/13, 0, 0), ×6, 19 cm⁻¹, 3.6 km/s, 3.5 ps, 1.5%; branch 1 at q = (1/13, 1/13, 1/11), ×12, 14 cm⁻¹, 2.4 km/s, 4.8 ps, 1.2%; branch 2 at q = (1/13, 1/13, 1/11), ×12, 21 cm⁻¹, 3.2 km/s, 2.4 ps, 1.0%; branch 3 at q = (1/13, 0, 1/11), ×6, 19 cm⁻¹, 2.5 km/s, 5.8 ps, 1.0%; branch 3 at q = (0, 1/13, 1/11), ×6, 27 cm⁻¹, 3.4 km/s, 2.9 ps, 0.9%. The modes nearest Γ also stand for the longer waves that the mesh misses, so their shares, and those of the lowest frequencies, depend on the mesh. The four-phonon rates are sampled at random, so the lifetime and share of a mode that is scattered mostly that way can be far off.", "It would be 29% higher without four-phonon scattering, the same with one isotope of each element, and the same by relaxation times. Tunnelling between modes gives 32% of it, or 0.23 W/(m K), which is left out of the shares of the heat above. Our own correction for the longest sound waves, which phono3py's mesh samples poorly, gives 4% of the conductivity. In grains of 100 nm, whose walls scatter every phonon, it is 0.70 W/(m K), or 95% as much. That includes 0.23 W/(m K) of tunnelling, which was calculated again with the walls' scattering added to the modes' widths. Of the heat in those grains, tunnelling aside, half is carried below 34 cm⁻¹ and nine tenths below 84, and the lowest three branches carry 79%. With tunnelling, the conductivity within such a grain is 0.77 W/(m K) along a, 0.77 along b and 0.56 along c. Tunnelling isn't calculated again for the mean values without four-phonon scattering and with one isotope of each element, but is held at 0.23 W/(m K).", "By the fitted force constants, the lowest optical mode at Γ is 61 cm⁻¹, moving the atoms mostly perpendicular to c, with 100% of its kinetic energy on Cu; and the lowest mode of the waves that double the cell, at L, is 22 cm⁻¹, moving the atoms mostly perpendicular to c, with 42% of its kinetic energy on Se, 34% on Cu and 24% on Rb. Under 40 cm⁻¹ the fit can be off by tens of cm⁻¹, and can hide a weak instability. A mode can be low because its atoms are heavy, so these shares needn't show which atom is held most loosely.", "At 600 K its phonons are strongly damped. Heat then also shifts their frequencies, which is left out, and can change the value by a third or more.", "A separate calculation of its harmonic spectrum, by frozen waves, found no imaginary mode at its own wavevectors.", "The remaining notes are on the crystal's structure and ground state.", "Another structure of this formula, one built by analogy in space group C2/m, lies 46 meV per atom below the crystal."]}, "run_times": {"this_property": ["Drawing of randomly displaced supercells: 1 s on 4 vCPUs (AMD EPYC).", "r²SCAN+rVV10 single point, 74 runs: from 4 s (30 atoms, 2×2×2 k-mesh) to 43 s (30 atoms, 12 k-points) on 16 vCPUs, summing to 18 min.", "r²SCAN+rVV10 single point, 54 runs: from 11 s (18 atoms, 2×2×2 k-mesh) to 46 s (24 atoms, 12 k-points) on 4 vCPUs (Intel Xeon), summing to 24 min.", "r²SCAN DFPT permittivity and Born charges with their ground state (6 atoms, 100 k-points, 245-point k-mesh for the density and further k-points of its own for the field's response): 71 s on 4 vCPUs (Intel Xeon).", "phono3py and FourPhonon, phonon Boltzmann transport with three-phonon scattering and randomly sampled four-phonon processes, after a fit of force constants to given forces (6 atoms, 1,859 three-phonon q-points): 4.4 min on 16 vCPUs (AMD EPYC).", "Together these used 7.7 vCPU-hours."]}}